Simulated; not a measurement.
{"material": "amorphous B₆₈Na₁₇P₁₅ oxide", "nominal_atomic_percent": {"B": 27.42, "Na": 6.85, "O": 59.68, "P": 6.05}, "how_its_cells_were_made": "The learned potential PET-MAD-S 1.6 cooled 6 melts of about 99 atoms (starting temperature 2700 to 3400 K) at 75 to 93 K/ps, with its pressure corrected to DFT's, to 45% of their starting temperature, and then to 300 K in a few ps. VASP, in r²SCAN+rVV10 without spin, then relaxed each glass's atoms and volume at 0 K. Springs kept the hot anions from pairing. So fast a quench leaves more disorder than a real glass has, and the composition may really crystallise or unmix.", "cells": 6, "density": {"method": "The volume that VASP's r²SCAN+rVV10 gave after the learned potential's quench.", "known_error": "It was 4% from the measured density (root mean square) in 45 oxide glasses and dense films.", "g_per_cm3": 2.21}, "thermal_conductivity": {"method": "Calculated by the harmonic theory of Allen and Feldman, in r²SCAN+rVV10 without spin, by our plane-wave PAW DFT code. That relaxed each cell's atoms again at its volume, to 0.003 eV/Å, and found its force constants by perturbation theory, at 500 eV and Γ. They were interpolated to 4×4×4 wavevectors, with the long-ranged forces of the Born charges. A mode's diffusivity sums its couplings to the others by the heat flux, and we gave that sum's delta function a Gaussian's standard deviation of 1.8 to 1.9 meV, which is four spacings of the lower half of the modes. The modes have Bose–Einstein statistics, and the structure is frozen at every temperature. Anharmonicity, the long free paths of sound waves, any electrons' heat and a film's interfaces are left out.", "known_error": "It usually reads low, and it failed its check on films. For about 55 bulk oxide glasses at room temperature, it gave a median 0.8 of the measured value, and 0.65 to 1.1 for eight in ten. About a quarter of those were measured as diffusivities, which we multiplied by our own heat capacities. For 19 oxide and nitride films the median was 0.8 too, but that range was 0.5 to 1.6, and it predicted the changes between one laboratory's films no better than assuming none. In–Zn and In–Ga–Zn oxides read 0.45 to 0.75, and no oxide of Hf or Zr could be checked. Other temperatures are nearly unchecked, and the cold values can be much lower still, as Si₃N₄'s was at 100 K.", "numerical_tests": "In tests on three to fourteen oxide cells each, other k-points, a higher cutoff or HSE06 moved the value at 300 K by under 2%. Twice the atoms moved Al₂O₃'s by 2%, and SiO₂'s by −1 ± 8%. VASP's force constants, with our own sum, agreed within 3% in two cells.", "cautions": ["Some of these results are doubtful; see the notes after them."], "at_300_k_w_per_m_k": 0.677, "its_standard_error_over_the_cells": 0.03, "by_cell_at_300_k_w_per_m_k": {"1": 0.748, "2": 0.685, "3": 0.745, "4": 0.703, "5": 0.547, "6": 0.631}, "thermal_diffusivity_at_300_k_mm2_per_s": 0.357, "by_temperature_w_per_m_k": {"100 K": 0.325, "150 K": 0.441, "200 K": 0.535, "250 K": 0.612, "300 K": 0.677, "400 K": 0.778, "500 K": 0.851, "600 K": 0.904}, "notes_on_the_results": {"cautions": ["In cell 5, some interpolated modes away from Γ are imaginary, and are left out."]}}, "minimum_thermal_conductivity": {"method": "Cahill and Pohl's formula, for comparison, with the speeds of sound from Voigt's averages of VASP's r²SCAN+rVV10 elastic constants. For those a learned potential proposed how the ions follow a strain.", "known_error": "For about 75 oxides and nitrides, the value at 300 K was a median 1.0 times the measured one, and 0.7 to 1.6 for eight in ten. Such cells' Young's moduli average about a fifth under the measured ones, so the speeds are probably a tenth low.", "longitudinal_and_transverse_speeds_km_per_s": [4.93, 2.75], "at_300_k_w_per_m_k": 0.99, "at_high_temperature_w_per_m_k": 1.1}, "thermodynamics": {"method": "Our harmonic sums over the same r²SCAN+rVV10 modes of our DFT code, at constant volume.", "known_error": "They weren't checked against measurements. They leave out anharmonicity, expansion, the glass transition and the configurational entropy.", "heat_capacity_j_per_g_k": {"100 K": 0.333, "150 K": 0.489, "200 K": 0.627, "250 K": 0.748, "300 K": 0.854, "400 K": 1.03, "500 K": 1.15, "600 K": 1.24}, "vibrational_entropy_at_300_k_j_per_k_and_mole_of_atoms": 13.9, "zero_point_energy_mev_per_atom": 118.0}, "vibrations": {"method": "Our sums over the same harmonic r²SCAN+rVV10 modes and Allen–Feldman diffusivities of our DFT code, with the cells pooled. A participation ratio is 1 where all atoms share a mode's energy equally.", "known_error": "They weren't checked against measurements. In four cells of various glasses, VASP's wavenumbers agreed within about 5 cm⁻¹ (root mean square). So small a cell describes the lowest band poorly, and overstates a localised mode's participation ratio.", "columns": ["per cent of the modes", "their mean diffusivity in mm²/s", "per cent of the conductivity at 300 K", "their mean participation ratio at Γ", "per cent of the infrared intensity at Γ, by the Born charges of every cell"], "by_wavenumber_per_cm": {"0 to 100": [7.5, 0.585, 22.1, 0.37, 0.2], "100 to 200": [12.5, 0.38, 23.5, 0.27, 0.8], "200 to 300": [9.3, 0.367, 15.6, 0.31, 0.7], "300 to 400": [7.8, 0.309, 10.0, 0.36, 0.6], "400 to 500": [7.8, 0.312, 8.6, 0.4, 1.8], "500 to 600": [8.2, 0.317, 7.7, 0.43, 3.6], "600 to 700": [8.6, 0.218, 4.5, 0.28, 4.2], "700 to 800": [5.9, 0.222, 2.5, 0.28, 4.8], "800 to 900": [3.9, 0.27, 1.6, 0.24, 5.7], "900 to 1000": [4.2, 0.23, 1.1, 0.22, 9.9], "1000 to 1100": [5.1, 0.259, 1.1, 0.22, 13.4], "1100 to 1200": [3.7, 0.204, 0.5, 0.18, 10.1], "1200 to 1300": [4.5, 0.211, 0.4, 0.15, 16.8], "1300 to 1400": [4.8, 0.276, 0.4, 0.18, 13.3], "1400 to 1500": [4.3, 0.334, 0.3, 0.15, 11.8], "1500 to 1600": [1.8, 0.235, 0.1, 0.12, 2.3], "1600 to 1700": [0.1, 0.036, 0.0, 0.02, 0.1]}}, "dielectric_response": {"method": "Perturbation theory in r²SCAN+rVV10 by our DFT code, on a shifted 2×2×2 mesh, with the ions' part from the harmonic modes at Γ. One soft mode can dominate that part in a cell, so these are medians over every cell.", "known_error": "These weren't themselves checked against measurements. In 356 oxide cells both constants were a median 2% above those of a method in VASP, whose static constant erred by about 25% against measured oxides. That one was 1.6 to 1.8 times too high for five of nine films with much La or Zr, and only 0.4 to 0.6 of the four highest measured constants, those of Nb₂O₅, SrTa₂O₆, LaLuO₃ and a bismuth borate.", "electronic_dielectric_constant": 2.25, "static_dielectric_constant": 5.0, "mean_born_charges_e": {"B": 2.32, "Na": 1.1, "O": -1.54, "P": 3.36}}, "run_times": ["r²SCAN+rVV10 relaxation, perturbation theory with a field and Allen–Feldman sums in our DFT code, 6 runs (99 to 100 atoms): 363 to 447 s each on 16 vCPUs (AMD EPYC)."]}